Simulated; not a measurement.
{"formula": "Rb2NdTbS4", "space_group": "P2/m", "property": "effective masses", "method": {"name": "r²SCAN+rVV10 without spin–orbit coupling or phonons, as the bare bands' conductivity masses, averaged over each edge's carriers at 300 K", "program": "Our DFT code and BoltzTraP2 26.3.1", "known_error": "We have no test with 4f electrons in the core, and in our tests against HSE06 with spin–orbit coupling, r²SCAN's mean masses were 8% off for the electrons of 12 semiconductors and 13% off for the holes of nine, which were mostly too light."}, "notes": ["A carrier's mass is the harmonic mean over directions.", "The distance to the next band is the least at one k-point, among the states within 0.1 eV of the edge.", "Real 4f levels, which are left out, can lie within the gap, and then take the place of a band edge.", "Coordinates of k are in the reciprocal axes of the conventional cell.", "The remaining notes are on the crystal's structure and ground state.", "Nd and Tb are calculated as trivalent, with their 4f electrons held in the core, so those moments and levels are left out. Their PAW files are pslibrary's, regenerated with an added f projector that was set by agreement with VASP.", "The gap in r²SCAN+rVV10 is usually too narrow, but the 4f levels that are left out, above all Pr's and Tb's, can really lie inside a wide gap, and make the real one narrower still."], "values": {"electron_mass_mₑ": 0.58, "electron_masses_by_direction_mₑ": {"along b": 0.5, "along a": 0.54, "normal to the ab plane": 0.73}, "electron_density_of_states_mass_mₑ": 1.1, "effective_density_of_conduction_states_at_300_K_per_cm3": 2.9e+19, "conduction_bottom_at": "zone-boundary point k = (0.5, 0.5, −0.5)", "distance_to_the_next_conduction_band_eV": 0.02, "hole_mass_mₑ": 0.9, "hole_masses_by_direction_mₑ": {"along a": 0.65, "along b": 0.66, "normal to the ab plane": 3.9}, "hole_density_of_states_mass_mₑ": 1.7, "effective_density_of_valence_states_at_300_K_per_cm3": 5.7e+19, "valence_top_at": "Γ", "distance_to_the_next_valence_band_eV": 0.0}, "structure": {"cell": {"a": 7.149, "b": 4.126, "c": 7.986, "beta": 107.34}, "sites": [["Rb", "1a", 0, 0, 0], ["Rb", "1e", 0.5, 0.5, 0], ["Nd", "1f", 0, 0.5, 0.5], ["Tb", "1g", 0.5, 0, 0.5], ["S", "2m", 0.2399, 0, 0.6987], ["S", "2n", 0.2748, 0.5, 0.3042]], "relaxed_in": "r²SCAN+rVV10", "starting_structure": "a calculated one from the Alexandria database"}, "ground_state": {"method": "r²SCAN+rVV10", "program": "our DFT code", "energy_above_hull_meV_per_atom": 4, "magnetic_order_without_4f_moments": "none"}, "notes_on_the_results": {"notes": ["The conduction band comes within 0.02 eV of its bottom at Γ too.", "Two bands meet at the valence top, to within 5 meV."]}, "run_times": {"this_property": ["Our DFT code, r²SCAN+rVV10 single point with band energies, 5 runs (8 atoms, 48 k-points): from 8 s (bands at 74 k-points) to 15 s (bands at 320 k-points) on 16 vCPUs (Intel Xeon), summing to 52 s.", "BoltzTraP2, band interpolation and Boltzmann transport (8 atoms, 6 bands, 583 irreducible k-points): 6 s on 4 vCPUs (AMD EPYC).", "Together these used 14 vCPU-minutes."]}}